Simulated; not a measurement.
{"formula": "FeRhIr4", "space_group": "Pmmm", "property": "Bader charges", "method": {"name": "r²SCAN, with Bader's analysis of the density", "program": "our DFT code", "known_error": "In our tests on over 100 crystals, our DFT code's and VASP's mean charges of an element differed by 0.01 e in the median, and by about 0.3 e at most, in perchlorates, where our DFT code's match a calculation with all the electrons."}, "notes": ["Sites are numbered by element in the order of the structure's list, and are given only where an element's atoms differ by 0.05 e or more.", "A Bader charge is not an oxidation state: in a salt it's usually smaller, and in an alloy it also counts how the atoms share the space.", "Our own script averages the atoms' charges, and gives any maximum of the density on a bond between two like atoms of a non-metal or metalloid to those atoms.", "Electrons between the atoms, as in an electride, count as an atom's unless the density has a maximum there.", "The values leave out spin–orbit coupling.", "The remaining notes are on the crystal's structure and ground state.", "r²SCAN puts the magnetic metals Cr, Fe and Co too low in energy beside many of their compounds, so one that has been made can seem unstable, most of all where that element is among its competing phases.", "r²SCAN can give a metal moments that are too large, or that the real one lacks, and can choose the wrong order."], "structure": {"cell": {"a": 2.707, "b": 3.791, "c": 8.069}, "sites": [["Fe", "1a", 0, 0, 0], ["Rh", "1h", 0.5, 0.5, 0.5], ["Ir", "2q", 0, 0, 0.3287], ["Ir", "2t", 0.5, 0.5, 0.1628]], "relaxed_in": "r²SCAN", "starting_structure": "a calculated one from the Alexandria database"}, "values": {"mean_charges_e": {"Fe": 0.75, "Rh": 0.08, "Ir": -0.21}, "charges_of_unlike_sites_e": {"Ir1": -0.11, "Ir2": -0.3}, "mean_basin_volumes_Å3": {"Fe": 9.5, "Rh": 13.0, "Ir": 15.1}}, "ground_state": {"method": "r²SCAN", "program": "our DFT code", "energy_above_hull_meV_per_atom": 47, "magnetic_order": "ferromagnetic"}, "run_times": {"this_property": ["Our DFT code, r²SCAN single point with Bader charges (6 atoms, 1,120 k-points, spin-polarised): 92 s on 4 vCPUs (AMD EPYC)."]}}